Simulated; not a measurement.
{"formula": "Na2PaNpTe4", "space_group": "P2/m", "property": "electric field gradients and quadrupole couplings", "method": {"name": "r²SCAN+rVV10", "program": "dft", "known_error": "In our tests on 74 crystals, none a known magnet or with a U, 83 quadrupole couplings lay typically 10% from the measured ones, but small ones can be far off, and in four salts with nearly degenerate d orbitals Fe's Mössbauer splittings were mostly 1.6 to 3 times too large."}, "notes": ["The gradients are for atoms at rest. Vzz is the tensor's principal value of largest size. A coupling is the size of eQVzz/h, for the isotope's tabulated quadrupole moment Q (Stone, IAEA, INDC(NDS)-0833, 2021). A site's number counts its element's sites in the structure's order.", "Spin–orbit coupling is left out, which can move the gradients at and beside Pa, Np and Te. In our tests it moved some heavy elements' by next to nothing, and Bi's in Bi₂Se₃ by over half.", "The gradients are those of the magnetic state, whose order, uneven filling of the orbitals or slight distortion can give a site a gradient or an asymmetry that the structure's symmetry forbids. Where it makes a site's atoms differ, the largest is given. An NQR line leaves out the hyperfine field of that order, which would split it.", "The remaining notes are on the crystal's structure and ground state.", "Few compounds of Pa have been made, so a missing competing phase is likelier than usual.", "A partly filled 5f shell has several states in r²SCAN, and a calculation can end in one that is up to 0.1 eV per atom above the lowest, with another gap and another ranking of the magnetic orders. In our tests, r²SCAN's volumes for metals with moments on uranium, plutonium or americium ran from 6% too small to 15% too large.", "The ground state's moments on protactinium and neptunium are the spins alone, without the orbital moments that spin–orbit coupling brings. The real moments on protactinium and neptunium, and their order, may be quite different, and in many such metals they vanish.", "DFT can miss strong correlation in the 5f bands of protactinium and neptunium, so the real states at the Fermi level may be quite different.", "r²SCAN+rVV10 can give a metal moments that are too large, or that the real one lacks, and can choose the wrong order."], "caution": "Some of these results are doubtful; see the notes after them.", "values": {"sites": {"Na1": {"Vzz_1e21_V_per_m2": -0.06, "asymmetry": 0.52, "Vzz_axis": "at 48° to its shortest bond (to Te)", "isotope": "23Na", "quadrupole_coupling_size_MHz": 0.162, "highest_NQR_line_MHz": 0.085}, "Na2": {"Vzz_1e21_V_per_m2": -0.06, "asymmetry": 0.3, "Vzz_axis": "at 46° to its shortest bond (to Te)", "isotope": "23Na", "quadrupole_coupling_size_MHz": 0.146, "highest_NQR_line_MHz": 0.074}, "Pa": {"Vzz_1e21_V_per_m2": null}, "Np": {"Vzz_1e21_V_per_m2": null}, "Te1": {"Vzz_1e21_V_per_m2": -1.01, "asymmetry": 0.55}, "Te2": {"Vzz_1e21_V_per_m2": 0.9, "asymmetry": 0.02}}}, "structure": {"cell": {"a": 7.737, "b": 4.39, "c": 7.941, "beta": 108.29}, "sites": [["Na", "1a", 0, 0, 0], ["Na", "1e", 0.5, 0.5, 0], ["Pa", "1f", 0, 0.5, 0.5], ["Np", "1g", 0.5, 0, 0.5], ["Te", "2m", 0.2466, 0, 0.7433], ["Te", "2n", 0.2489, 0.5, 0.2565]], "relaxed_in": "r²SCAN+rVV10", "starting_structure": "a calculated one from the Alexandria database"}, "ground_state": {"method": "r²SCAN+rVV10", "program": "dft", "energy_above_hull_meV_per_atom": 11, "magnetic_order": "antiferromagnetic", "kind_of_order_is_decided_in_this_method": false}, "notes_on_the_results": {"notes": ["In 10²¹ V/m², Vzz comes out as −7.35 (asymmetry 0.82) at Pa and −3.13 (asymmetry 0.10) at Np. That isn't given as a value, since the f shell may be partly filled, and this calculation can't be relied on for which of its orbitals are filled.", "At Te1 and Te2, a coarser mesh of k-points may change the gradient by up to a quarter, or by 0.04 × 10²¹ V/m² where it is small.", "Where the asymmetry is near 1, Vzz's sign and axis say little.", "The remaining notes are on the crystal's structure and ground state.", "The magnetic order is undecided, since the lowest states are too close to rank with confidence.", "Spin–orbit coupling takes the ground state's density of states at the Fermi level from 0.29 to 0.35 per eV per atom."]}, "run_times": {"this_property": ["r²SCAN+rVV10 single point with electric field gradients, 2 runs (16 atoms, spin-polarised): 5.4 min (210 k-points) and 8.5 min (384 k-points) on 16 vCPUs (Intel Xeon)."]}}